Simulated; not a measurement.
{"formula": "Sc3AsS2", "space_group": "Immm", "property": "relaxed structure and formation energy", "method": {"name": "r²SCAN", "program": "dft", "known_error": "On compounds other than oxides and halides in our tests, it missed measured formation enthalpies by 0.06 eV per atom and volumes by 1.6% on average. Its competing phases and elements may have used any of our builds. Put on one zero, their energies agreed within 0.13 meV per atom in nine of ten, but about one magnetic run in fifty ended in another state."}, "notes": ["A learned potential took the relaxation's first steps, and DFT finished it. No distortion of lower symmetry was looked for, except any that an order of spins or orbitals brings, so the crystal may be unstable against one.", "The hull is built from a list of measured and predicted phases of these elements, in the same method. Most of those were relaxed by a learned potential and then loosely by DFT, which in a few left the potential's cell as it was.", "In our tests the cohesive energies of 22 transition metals missed by 0.4 eV per atom on average, and a compound carries its elements' errors in proportion.", "The states at the Fermi level are averaged over about 0.1 eV.", "A label such as Sc1 counts that element's sites, in the structure's order.", "The formation energy is relative to hcp Sc (ferromagnetic in r²SCAN, unlike the real metal; the moments lower that metal by about 40 meV per Sc atom), black As (not its usual form) and orthorhombic S₈.", "Our list of phases has no other structure of this formula, so none was compared."], "values": {"formation_energy_eV_per_atom": -1.953, "energy_above_hull_meV_per_atom": 7, "cohesive_energy_eV_per_atom": 5.43, "band_gap_eV": 0.0, "states_at_fermi_level_per_eV_per_atom": 0.46, "unenhanced_sommerfeld_coefficient_mJ_per_K2_per_mol_of_atoms": 1.09, "density_g_per_cm3": 4.07, "volume_Å3_per_atom": 18.64, "magnetic_order": "none", "dimensions_of_bonding": 3, "is_polar": false, "nearest_neighbours_Å": {"Sc–S": 2.64, "Sc–As": 2.65}, "neighbours": {"Sc1": "4 S at 2.65 Å and 2 As at 2.65 Å [ScS₄As₂ octahedron]", "Sc2": "4 S (2 at 2.64 and 2 at 2.65 Å) and 2 As at 2.67 Å [ScS₄As₂ octahedron]", "As": "6 Sc (2 at 2.65 and 4 at 2.67 Å)", "S": "6 Sc (2 at 2.64 and 4 at 2.65 Å)"}, "shortest_distances_of_other_pairs_Å": {"Sc–Sc": 3.72}, "lowest_mixture_of_other_formulas": [{"formula": "ScS", "space_group": "P6_3/mmc", "share_of_atoms": 0.5, "formation_energy_eV_per_atom": -2.123, "structure_is_by_analogy": true}, {"formula": "Sc3As2S", "space_group": "Immm", "share_of_atoms": 0.5, "formation_energy_eV_per_atom": -1.797, "structure_is_from": "OQMD"}], "energy_above_that_mixture_meV_per_atom": 7}, "structure": {"cell": {"a": 3.755, "b": 5.303, "c": 11.234}, "sites": [["Sc", "2a", 0, 0, 0], ["Sc", "4i", 0, 0, 0.3314], ["As", "2d", 0.5, 0, 0.5], ["S", "4j", 0.5, 0, 0.1665]], "relaxed_in": "r²SCAN", "before_relaxation": {"source": "a calculated one from the Alexandria database", "space_group": "Immm", "cell": {"a": 3.752, "b": 5.318, "c": 11.279}, "sites": [["Sc", "2a", 0, 0, 0], ["Sc", "4i", 0, 0, 0.3305], ["As", "2d", 0.5, 0, 0.5], ["S", "4j", 0.5, 0, 0.1662]]}}, "notes_on_the_results": {"notes": ["Through its 2 As and 4 S, each Sc shares edges with 12 Sc, and corners with 6 Sc (Sc–S/As–Sc 179 to 180°).", "The relaxed crystal is itself among the listed phases, one from Alexandria.", "No lower state came from starting with parallel spins."]}, "run_times": {"relaxation_and_ground_state": ["The learned potential PET-MAD, first guess at the structure, which DFT may not use (6 atoms): 14 s on 4 vCPUs (AMD EPYC).", "r²SCAN single point, 5 runs (6 atoms): from 9 s (72 k-points, spin-polarised) to 14 s (320 k-points, spin-polarised, light settings) on 4 vCPUs (AMD EPYC), summing to 56 s.", "r²SCAN relaxation (6 atoms, 320 k-points, 5 steps): 15 s on 4 vCPUs (AMD EPYC).", "r²SCAN single point with band energies (6 atoms, 432 k-points, bands at 327 k-points): 9 s on 16 vCPUs (AMD EPYC).", "Together these used 8.1 vCPU-minutes."]}}